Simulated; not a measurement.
{"formula": "Ba2AcPaN4", "space_group": "P2/m", "property": "electric field gradients and quadrupole couplings", "method": {"name": "r²SCAN", "program": "dft", "known_error": "In our tests on 74 crystals, 83 quadrupole couplings of various elements lay typically 10% from the measured ones, and within 25% four times in five, though small ones can be far off."}, "notes": ["The gradients are for atoms at rest. Vzz is the tensor's principal value of largest size. A coupling is the size of eQVzz/h, for the isotope's tabulated quadrupole moment Q (Stone, IAEA, INDC(NDS)-0833, 2021). A site's number counts its element's sites in the structure's order.", "Spin–orbit coupling is left out, which can move the gradients at and beside Pa. In our tests it moved some heavy elements' by next to nothing, and Bi's in Bi₂Se₃ by over half.", "We haven't compared a gradient at Ac with measurement, so the known error doesn't cover it.", "The remaining notes are on the crystal's structure and ground state.", "Few compounds of Pa have been made, so a missing competing phase is likelier than usual.", "DFT can miss strong correlation in the 5f bands of protactinium, so the real states at the Fermi level may be quite different."], "caution": "Some of these results are doubtful; see the notes after them.", "structure": {"cell": {"a": 6.609, "b": 3.792, "c": 6.828, "beta": 110.24}, "sites": [["Ba", "1a", 0, 0, 0], ["Ba", "1e", 0.5, 0.5, 0], ["Ac", "1f", 0, 0.5, 0.5], ["Pa", "1g", 0.5, 0, 0.5], ["N", "2m", 0.2832, 0, 0.6882], ["N", "2n", 0.2837, 0.5, 0.2994]], "relaxed_in": "r²SCAN", "starting_structure": "a calculated one from the Alexandria database"}, "values": {"sites": {"Ba1": {"Vzz_1e21_V_per_m2": -18.7, "asymmetry": 0.75, "isotope": "137Ba", "quadrupole_coupling_size_MHz": 107, "highest_NQR_line_MHz": 58.3}, "Ba2": {"Vzz_1e21_V_per_m2": -25.3, "asymmetry": 0.54, "isotope": "137Ba", "quadrupole_coupling_size_MHz": 145, "highest_NQR_line_MHz": 75.7}, "Ac": {"Vzz_1e21_V_per_m2": 52.3, "asymmetry": 0.91}, "Pa": {"Vzz_1e21_V_per_m2": null}, "N1": {"Vzz_1e21_V_per_m2": 1.25, "asymmetry": 0.91, "Vzz_axis": "along c", "isotope": "14N", "quadrupole_coupling_size_MHz": 0.617, "highest_NQR_line_MHz": 0.603}, "N2": {"Vzz_1e21_V_per_m2": -1.22, "asymmetry": 0.5, "Vzz_axis": "towards a neighbouring Ac", "isotope": "14N", "quadrupole_coupling_size_MHz": 0.604, "highest_NQR_line_MHz": 0.529}}}, "ground_state": {"method": "r²SCAN", "program": "dft", "energy_above_hull_meV_per_atom": 28, "magnetic_order": "none"}, "notes_on_the_results": {"notes": ["In 10²¹ V/m², Vzz comes out as +41.5 (asymmetry 0.35) at Pa. That isn't given as a value, since the f shell may be partly filled, and this calculation can't be relied on for which of its orbitals are filled.", "By Löwdin's projections, N1's p orbital along the axis of Vzz holds 1.31 electrons, and the two across it 1.36 each on average; N2's p orbital along the axis of Vzz holds 1.39 electrons, and the two across it 1.34 each on average. These counts move charge from anions to cations, so they compare only between sites with like neighbours, and to about 0.03 electron. In our tests an imbalance of under 0.2 electron followed the gradient poorly.", "At Ba1, Ba2 and Ac, a coarser mesh of k-points may change the gradient by up to a quarter, or by 0.04 × 10²¹ V/m² where it is small.", "Where the asymmetry is near 1, Vzz's sign and axis say little.", "The remaining notes are on the crystal's structure and ground state.", "The ground state's bands, in r²SCAN, touch or overlap only slightly, and that functional can close a real gap."]}, "run_times": {"this_property": ["r²SCAN single point with electric field gradients, 2 runs (8 atoms): 46 s (1,170 k-points) and 80 s (2,420 k-points) on 16 vCPUs (Intel Xeon).", "r²SCAN single point (8 atoms, 560 k-points): 24 s on 16 vCPUs (Intel Xeon).", "Together these used 40 vCPU-minutes."]}}